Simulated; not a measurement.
{"formula": "CrRhAsO6", "space_group": "P-31c", "property": "relaxed structure and formation energy", "method": {"name": "r²SCAN+U (U = 1 eV on Cr)", "program": "dft", "known_error": "On oxides and halides with a U in our tests, it missed measured formation enthalpies by 0.03 eV per atom and volumes by 1% on average. Its competing phases and elements may have used any of our builds. Put on one zero, their energies agreed within 0.13 meV per atom in nine of ten, but about one magnetic run in fifty ended in another state."}, "notes": ["A learned potential took the relaxation's first steps, and DFT finished it. No distortion of lower symmetry was looked for, except any that an order of spins or orbitals brings, so the crystal may be unstable against one.", "The hull is built from a list of measured and predicted phases of these elements, in the same method. Most of those were relaxed by a learned potential and then loosely by DFT, which in a few left the potential's cell as it was.", "The energies of the metals with a U, and of O₂, F₂ and Cl₂, each have a shift that is fitted to measured formation enthalpies.", "The states at the Fermi level are averaged over about 0.1 eV.", "Our list of phases has no other structure of this formula, so none was compared.", "r²SCAN+U can choose the wrong magnetic order, or give one to a crystal that really has none."], "caution": "Some of these results are doubtful; see the notes after them.", "values": {"formation_energy_eV_per_atom": -1.485, "energy_above_hull_meV_per_atom": 91, "band_gap_eV": 0.0, "states_at_fermi_level_per_eV_per_atom": 0.39, "unenhanced_sommerfeld_coefficient_mJ_per_K2_per_mol_of_atoms": 0.92, "density_g_per_cm3": 6.24, "volume_Å3_per_atom": 9.63, "magnetic_order": "ferromagnetic", "kind_of_order_is_decided_in_this_method": true, "net_moment_μB_per_formula_unit": 2.0, "dimensions_of_bonding": 3, "is_polar": false, "nearest_neighbours_Å": {"As–O": 1.83, "Cr–O": 1.93, "Rh–O": 2.03}, "neighbours": {"Cr": "6 O at 1.93 Å [CrO₆ octahedron, angles 80 to 95°]", "Rh": "6 O at 2.03 Å [RhO₆ octahedron, angles 86 to 94°]", "As": "6 O at 1.83 Å [AsO₆ octahedron, angles 85 to 93°]", "O": "1 As at 1.83 Å, 1 Cr at 1.93 Å and 1 Rh at 2.03 Å"}, "shortest_distances_of_other_pairs_Å": {"Cr–Rh": 3.51}, "lowest_mixture_of_other_formulas": [{"formula": "CrAsO4", "space_group": "Pbcn", "share_of_atoms": 0.667, "formation_energy_eV_per_atom": -1.836, "structure_is_from": "our own calculations"}, {"formula": "RhO2", "space_group": "P4_2/mnm", "share_of_atoms": 0.333, "formation_energy_eV_per_atom": -1.055, "structure_is_from": "the Materials Project"}], "energy_above_that_mixture_meV_per_atom": 91}, "structure": {"cell": {"a": 4.883, "c": 8.396}, "sites": [["Cr", "2c", "1/3", "2/3", 0.25], ["Rh", "2b", 0, 0, 0], ["As", "2d", "2/3", "1/3", 0.25], ["O", "12i", 0.0148, 0.3563, 0.6306]], "relaxed_in": "r²SCAN+U (U = 1 eV on Cr)", "before_relaxation": {"source": "a calculated one from the Alexandria database", "space_group": "P-31c", "cell": {"a": 4.978, "c": 8.495}, "sites": [["Cr", "2c", "1/3", "2/3", 0.25], ["Rh", "2b", 0, 0, 0], ["As", "2d", "2/3", "1/3", 0.25], ["O", "12i", 0.0163, 0.3553, 0.6294]]}}, "notes_on_the_results": {"notes": ["Through its 6 O, Cr shares edges with 3 As, and corners with 6 Rh. Through its 6 O, Rh shares corners with 6 Cr and 6 As. Through its 6 O, As shares edges with 3 Cr, and corners with 6 Rh.", "The formation energy is relative to Cr's fitted energy, fcc Rh, black As (not its usual form) and O₂'s fitted energy.", "The Cr ions lie on a symmetry axis and, by a rough count from the net moment, may have their d level partly filled. Uniform strains that split it led to no clearly lower state, but no run started from a Jahn–Teller distortion that alternates from ion to ion. So r²SCAN+U could have missed a gap that needs such a distortion, or an order of the orbitals or charges.", "Occupations of the d shells' natural orbitals, out of 1 for each spin, with U = 1 eV on Cr: Cr, majority 0.92 × 2, 0.90, 0.34 × 2 and minority 0.27 × 2, 0.10 × 3.", "The electrons with a U may settle in several states, and this is the lowest that a search found in this cell.", "The crystal comes out as a metal with its U, which suits insulators: a U favours moments, and an order of charges or orbitals that would open a gap can be missed."]}, "run_times": {"relaxation_and_ground_state": ["The learned potential PET-OMat, first guess at the structure, which DFT may not use (18 atoms): 8 s on 4 vCPUs (AMD EPYC).", "r²SCAN+U single point, 19 runs (18 atoms): from 6 s (48 k-points, spin-polarised, light settings) to 65 s (75 k-points, spin-polarised) on 4 vCPUs (Intel Xeon), summing to 6.7 min.", "r²SCAN+U single point, 10 runs (spin-polarised): from 10 s (18 atoms, 144 k-points, light settings) to 51 s (36 atoms, 300 k-points) on 16 vCPUs, summing to 3.5 min.", "r²SCAN+U search for the lowest filling of the orbitals, 2 runs (18 atoms, 18 k-points, spin-polarised, light settings): 8 to 11 s each on 4 vCPUs (Intel Xeon).", "r²SCAN+U relaxation, 2 runs (spin-polarised): 20 s (18 atoms, 320 k-points, 6 steps) and 46 s (36 atoms, 128 k-points, 5 steps) on 16 vCPUs (AMD EPYC).", "r²SCAN+U single point with band energies, 2 runs (18 atoms, 600 k-points, spin-polarised): 20 s (bands at 18 k-points) and 25 s (bands at 168 k-points) on 16 vCPUs (AMD EPYC).", "Together these used 1.9 vCPU-hours."]}}